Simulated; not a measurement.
{"formula": "Sr2RuO4", "space_group": "I4/mmm", "property": "dilute substitutional solute", "of": {"solute": "Mg"}, "method": {"name": "r²SCAN supercell, relaxed in a fixed cell and corrected for its strain", "program": "dft", "known_error": "In pure non-magnetic metals, plain r²SCAN missed 22 measured heats of solution by 0.13 eV on average and up to 0.5, 32 changes of volume by 0.6 Å³ and up to 3.8, with transition metals' the worst, and 18 bindings with a vacancy by 0.07 eV and up to 0.2, and all three heats at saturation were 0.3 to 0.7 eV too high; no compound was checked; no magnet was checked in this functional."}, "notes": ["One atom of Mg took the place of one of Ru or Sr or O in a ferromagnetic supercell of 63 atoms that repeats every 10.4 Å, and the atoms were relaxed in the fixed cell. Each of four unlike sites was calculated.", "An element's sites are numbered in the order in which the structure lists them.", "The remaining notes are on the crystal's structure and ground state.", "Without a U, r²SCAN can turn an insulating oxide or halide with moments into a metal.", "r²SCAN can give a metal moments that are too large, or that the real one lacks, and can choose the wrong order."], "caution": "The crystal's structure or ground state is in some doubt; see the notes after the results.", "values": {"replaces": "Ru", "heat_of_solution_from_its_element_eV": -4.89, "chemical_potential_of_the_replaced_atom_for_that_heat_from_its_element_eV": -0.86, "heat_of_solution_at_saturation_eV": 0.13, "change_of_volume_Å3_per_solute_atom": 1.9}, "structure": {"cell": {"a": 3.89, "c": 12.692}, "sites": [["Sr", "4e", 0, 0, 0.3538], ["Ru", "2a", 0, 0, 0], ["O", "4c", 0, 0.5, 0], ["O", "4e", 0, 0, 0.1618]], "relaxed_in": "r²SCAN", "starting_structure": "a measured one from the Crystallography Open Database"}, "ground_state": {"method": "r²SCAN", "program": "dft", "energy_above_hull_meV_per_atom": 0, "magnetic_order": "ferromagnetic", "kind_of_order_is_decided_in_this_method": false}, "notes_on_the_results": {"notes": ["Its heat of solution on Ru is −4.89 eV, counted from hcp Mg (space group P6_3/mmc), so dissolving it gives off heat. That is for the growth of the host that favours the solute most, with a chemical potential, counted from the element at 0 K, of −0.86 eV for Ru, in equilibrium with solid Sr₄RuO₆ from Alexandria and solid Sr₄Ru₂O₉ from the Materials Project. The heat would be −1.87 eV on Sr, 1.42 eV on O1 and 2.59 eV on O2, in the growth that favours each. So those differences needn't be site preferences. The Mg prefers the site of Ru to that of Sr by 3.21 eV where the host is grown poorest in Ru, the site of Ru to that of Sr by 2.65 eV where it is poorest in Sr, and the site of Ru to that of Sr by 2.78 eV where it is poorest in O. At saturation the heat on Ru is 0.13 eV, with chemical potentials, counted from the elements at 0 K, of −4.17 eV for Mg and 0.00 eV for Ru, in equilibrium with solid Sr₁₀MgRu₄O₂₀ (structure by analogy). That heat depends on how stable solid Sr₁₀MgRu₄O₂₀ really is, for which only a predicted structure was used. The higher the heat at saturation, the less dissolves.", "With the Mg on Ru, relaxing moves the nearest atoms: 6 O by 0.05 Å outwards on average. The Mg stays on the site, and as nearest neighbours has 6 O at 1.99 to 2.13 Å. By the cell's stress and the host's bulk modulus, each atom of Mg would swell the crystal by 1.9 Å³, or 14% of a mean atom's volume. The Mg has next to no moment. It leaves the crystal's net moment as it is.", "On Sr the Mg would change the volume by −4.4 Å³, ends 0.51 Å off the site, and has 4 O at 2.00 to 2.27 Å. On O1 it would change the volume by +5.4 Å³, ends 3.14 Å off the site, and has 4 O at 1.92 to 1.96 Å. On O2 it would change the volume by +13.7 Å³, ends 2.48 Å off the site, and has 4 O at 1.95 to 1.98 Å.", "No site between the atoms was calculated. Each cell was relaxed again after the Mg had been pushed 0.3 Å off its place, so that no symmetry could hold it. That lowered the cell's energy by 0.06 eV for the lone Mg on Sr, 6.51 eV for the lone Mg on O1 and 2.92 eV for the lone Mg on O2, and the results above are for those forms. A lower form may still have been missed. Zero-point motion and the entropy of vibrations are left out.", "The remaining notes are on the crystal's structure and ground state.", "The magnetic order is undecided, since the lowest states are too close to rank with confidence.", "The Ru ions lie on a symmetry axis and, by a rough count from the net moment, may have their d level partly filled, and no run started from a Jahn–Teller distortion that alternates from ion to ion. So r²SCAN could have missed a gap that needs such a distortion, or an order of the orbitals or charges.", "The ground state leaves out spin–orbit coupling, which is strong on Ru, and can change or remove the moments, and with them the order and any gap."]}, "run_times": {"this_property": ["Choice of a supercell: 3 s on 16 vCPUs (AMD EPYC).", "r²SCAN single point, 10 runs (spin-polarised): from 10 s (7 atoms, 1,728 k-points) to 11 min (63 atoms, 192 k-points) on 16 vCPUs (AMD EPYC), summing to 40 min.", "r²SCAN relaxation in a fixed cell, 15 runs (63 atoms, 3×3×3 k-mesh, spin-polarised): from 35 s (6 steps) to 9.2 min (27 steps) on 16 vCPUs (AMD EPYC), summing to 38 min.", "Together these used 21 vCPU-hours.", "Its runs, timed or not, include those on the perfect crystal, but not any shared ones behind its elements' energies and its competing phases."]}}